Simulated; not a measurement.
{"what": "The passage of one Sr atom through monolayer 1T-PtS₂ with no defect.", "series": ["Metals through monolayer 1T-PtS₂ with no defect (the metal changes)", "Sr through openings in monolayer 1T-PtS₂ (the opening changes)", "Sr through sheets with no defect (the sheet changes)"], "method": "Plane-wave PAW DFT in our DFT code, with a smooth cutoff about 570 eV, Gaussian smearing of 0.01 eV, a dipole correction and a search for lower electronic states at each minimum and top. Structures, and every value that names no other method, are from r²SCAN+rVV10 on Γ alone, at its own lattice constant. The values of HSE06+rVV10, rev-vdW-DF2, RPBE are single points at those structures, and not their own minima or saddles. HSE06's rVV10 has our DFT code's own fitted damping. RPBE has no dispersion. Each value under energies includes the change that r²SCAN+rVV10 gave on a Γ-centred 3×3 k-mesh. The periodic cell is neutral, with one guest, and the sheet free-standing, with no substrate, metal film or field. Energies are static, with no zero-point or thermal terms, and with collinear spin and no spin–orbit coupling.", "search": "The learned potential PET-MAD-S 1.6 proposed the structures: it dropped the atom on up to ten spots of each face (or of one, where they're alike) and put it at 16 random places in the sheet, all within 2.4 Å of the cell's middle, and relaxed 11 ways through, of which 2 had their minima relaxed in DFT. The minima and tops given here were then relaxed in r²SCAN+rVV10, with every atom free and the cell fixed, the tops by a climbing elastic band. The atom was also dropped on any of the usual sites that those lacked in r²SCAN+rVV10 itself. The path is the lowest over all those hops, which may be joined through copies by symmetry. Hops that looked far lower than the highest weren't climbed. No path was tried on which the atom stays behind in place of one of the sheet's, so a lower route may exist.", "lab_check": "The barriers are unchecked, as we found no measured one for a metal's passage through a known opening. Against related measurements, mostly on supported sheets or bulk crystals, r²SCAN+rVV10 missed two of our marks. Taking a top under the free atom's energy plus 0.3 eV as passable, it gave 4 of 5 reported outcomes (3 of them inferred with DFT's help), but not the only one that was blocked, Au at bilayer silica. For K on graphene it gave a binding 46% (0.46 eV) stronger, and a height just over 7% lower, than those on graphite, against marks of 25% and 7%. It met our marks on 6 bond lengths in graphene's holes (1.2% off on average; 4 are EXAFS fits of N-doped carbon powders) and on adatoms' sites and magnetism (5 of 6 right, but not Co's site).", "known_errors": "The search can miss a lower path or minimum. A second one, with other random starts and twice the effort, moved 5 of 58 random cases' barriers by over 0.1 eV: one down by 0.4 eV (53%), and four up by 8 to 14%. Another learned potential led DFT to a barrier over 0.1 eV lower in 2 of 27 (by 4 to 5%), and to such a deeper minimum in 1 of 28 (by 7% of its binding). Cells about twice as large moved 10 barriers by 0.05 eV on average (1.5% of their mean, but 45% of the smallest), and their binding energies by up to 7%, though the cases that depend most on the k-mesh weren't among them. In 4 cases VASP, on the same structures, differed by up to 0.02 eV in the barrier (at most 8%) and up to 0.13 eV in the binding energy (29% of that one).", "definitions": "A minimum counts if the guest has pulled none of the sheet's atoms from its place, or else only where no other was found. A landing is the lowest such one that an atom dropped from that side relaxed into, which can lie within the sheet, or at which the proposed paths stopped at over 1.8 Å from the middle on that side, if the way from there has the same top. A barrier is the path's top over that landing, so it leaves out the energy to get away again afterwards. The binding energy is the free atom's and the empty sheet's, less that of the deepest minimum that counts, which needn't lie on the path. A height is over the sheet's middle plane, as that lies about the atom. The solid metal is fcc Sr.", "empty_sheet": {"cell": "Pt16S32", "unstrained_lattice_constant_A": 3.524, "faces_are_alike": true, "widest_straight_channel_radius_to_the_nuclei_A": 1.16, "cell_moment_muB": {"r²SCAN+rVV10": 0.0, "HSE06+rVV10": 0.0, "rev-vdW-DF2": 0.0, "RPBE": 0.0}, "highest_filled_and_lowest_empty_level_from_the_upper_vacuum_eV": {"r²SCAN+rVV10": [-6.82, -4.58], "HSE06+rVV10": [-7.11, -4.36]}}, "free_atom_moment_muB": {"r²SCAN+rVV10": 0.0, "HSE06+rVV10": 0.0, "rev-vdW-DF2": 0.0, "RPBE": 0.0}, "outcome": "In r²SCAN+rVV10 the cell's moment is 0 μB at the upper landing and 2 at the top, so the barrier assumes that the spin changes freely on the way.", "energies": {"barrier_from_above_eV": {"r²SCAN+rVV10": 3.86, "HSE06+rVV10": 4.21, "rev-vdW-DF2": 3.52, "RPBE": 3.54}, "binding_energy_eV": {"r²SCAN+rVV10": 3.2, "HSE06+rVV10": 3.07, "rev-vdW-DF2": 2.65, "RPBE": 2.11}, "top_over_the_free_atom_eV": {"r²SCAN+rVV10": 0.83, "HSE06+rVV10": 1.31, "rev-vdW-DF2": 1.02, "RPBE": 1.63}, "top_over_the_deepest_minimum_eV": {"r²SCAN+rVV10": 4.03, "HSE06+rVV10": 4.39, "rev-vdW-DF2": 3.68, "RPBE": 3.74}, "deepest_minimum_over_the_solid_metal_eV": {"r²SCAN+rVV10": -1.22}, "top_over_the_solid_metal_eV": {"r²SCAN+rVV10": 2.81}}, "agreement": {"barrier_from_above": "The 4 functionals span 0.69 eV (18% of r²SCAN+rVV10's value), and agree on the sign.", "binding_energy": "The 4 functionals span 1.09 eV (34% of r²SCAN+rVV10's value), and agree on the sign.", "top_over_the_free_atom": "The 4 functionals span 0.80 eV (96% of r²SCAN+rVV10's value), and agree on the sign."}, "rates": {"about": "log₁₀ of the passages a second of an atom at the upper landing, by Arrhenius's law with an assumed, and not calculated, attempt frequency of 10¹³ per second. It leaves out getting away on the far side, and the atom's leaving by easier ways.", "at_100_C": {"r²SCAN+rVV10": -39.1, "HSE06+rVV10": -43.9, "rev-vdW-DF2": -34.5, "RPBE": -34.8, "spread_in_decades": 9.3}, "at_400_C": {"r²SCAN+rVV10": -15.9, "HSE06+rVV10": -18.5, "rev-vdW-DF2": -13.4, "RPBE": -13.5, "spread_in_decades": 5.2}}, "landing_from_above": {"height_A": 2.78, "nearest_neighbours_A": {"S": [2.67, 2.71, 2.85], "Pt": [3.32]}, "guest_hirshfeld_moment_muB": 0.0, "guest_bader_charge_e": 1.55, "sheet_bonds_opened": ["Pt–S from 2.39 to 3.20 Å"], "largest_move_of_a_sheet_atom_A": 0.78, "cell_moment_muB": {"r²SCAN+rVV10": 0.0, "HSE06+rVV10": 0.0, "rev-vdW-DF2": 0.0, "RPBE": 0.0}, "highest_filled_and_lowest_empty_level_from_the_upper_vacuum_eV": {"r²SCAN+rVV10": [-4.06, -3.47], "HSE06+rVV10": [-4.42, -3.27]}}, "deepest_minimum": {"height_A": 2.95, "nearest_neighbours_A": {"S": [2.75, 2.83, 2.83], "Pt": [3.03]}, "guest_hirshfeld_moment_muB": 0.0, "guest_bader_charge_e": 1.55, "sheet_bonds_opened": ["Pt–S from 2.39 to 3.23 Å"], "largest_move_of_a_sheet_atom_A": 0.76, "cell_moment_muB": {"r²SCAN+rVV10": 0.0, "HSE06+rVV10": 0.0, "rev-vdW-DF2": 0.0, "RPBE": 0.0}, "highest_filled_and_lowest_empty_level_from_the_upper_vacuum_eV": {"r²SCAN+rVV10": [-5.52, -4.88], "HSE06+rVV10": [-5.9, -4.69]}}, "top_of_the_path": {"height_A": 1.26, "nearest_neighbours_A": {"S": [2.6, 2.85, 2.91, 3.02], "Pt": [2.73, 3.13, 3.5]}, "guest_hirshfeld_moment_muB": 0.03, "guest_bader_charge_e": 1.47, "sheet_bonds_opened": ["Pt–S from 2.39 to 5.20 Å", "Pt–S from 2.39 to 3.89 Å", "Pt–S from 2.39 to 4.13 Å", "Pt–S from 2.39 to 3.37 Å"], "sheet_bonds_made": ["Pt–Pt from 3.52 to 2.81 Å", "Pt–Pt from 3.52 to 2.55 Å", "Pt–S from 4.26 to 2.54 Å"], "largest_move_of_a_sheet_atom_A": 2.18, "cell_moment_muB": {"r²SCAN+rVV10": 2.0, "HSE06+rVV10": 2.0, "rev-vdW-DF2": 2.0, "RPBE": 2.0}, "highest_filled_and_lowest_empty_level_from_the_upper_vacuum_eV": {"r²SCAN+rVV10": [-5.64, -5.28], "HSE06+rVV10": [-6.05, -5.27]}, "energy_of_bending_the_sheet_alone_eV": 7.47}, "path": {"about": "From above to below, in r²SCAN+rVV10, without the finer mesh. Energies count from the landing from above, and the images' include the smearing's entropy.", "steps": [{"minimum_eV": 0.0, "height_A": 2.78, "nearest_neighbours_A": {"S": [2.67, 2.71, 2.85], "Pt": [3.32]}}, {"hop": "a copy of another by symmetry", "top_eV": 0.19, "images_height_A": [2.78, 2.89, 3.0, 3.18, 3.2], "images_eV": [0.0, 0.01, -0.13, 0.19, 0.14], "images_cell_moment_muB": [0.0, 0.0, 0.0, 2.0, 2.0], "its_dips_relaxed": [{"minimum_eV": -0.16, "height_A": 2.95, "nearest_neighbours_A": {"S": [2.75, 2.83, 2.83], "Pt": [3.03]}}]}, {"minimum_eV": 0.14, "height_A": 3.2, "nearest_neighbours_A": {"S": [2.77, 2.8, 2.8], "Pt": [3.22]}}, {"hop": "climbed", "top_eV": 3.88, "images_height_A": [3.2, 2.79, 2.56, 1.26, 0.31, -0.86, -2.1, -3.09, -3.2], "images_eV": [0.14, 0.01, 2.35, 3.88, 2.71, 2.02, 0.65, 0.46, 0.14], "images_cell_moment_muB": [2.0, 0.0, 2.0, 2.0, 0.0, 0.0, 0.0, 0.0, 2.0], "its_dips_relaxed": [{"minimum_eV": 0.0, "height_A": 2.78, "nearest_neighbours_A": {"S": [2.67, 2.71, 2.85], "Pt": [3.31]}}]}, {"minimum_eV": 0.14, "height_A": -3.2, "nearest_neighbours_A": {"S": [2.77, 2.8, 2.8], "Pt": [3.22]}}, {"hop": "climbed", "top_eV": 0.19, "images_height_A": [-3.2, -3.18, -3.0, -2.89, -2.78], "images_eV": [0.14, 0.19, -0.13, 0.01, 0.0], "images_cell_moment_muB": [2.0, 2.0, 0.0, 0.0, 0.0], "its_dips_relaxed": [{"minimum_eV": -0.16, "height_A": -2.95, "nearest_neighbours_A": {"S": [2.75, 2.83, 2.83], "Pt": [3.03]}}]}, {"minimum_eV": 0.0, "height_A": -2.78, "nearest_neighbours_A": {"S": [2.67, 2.71, 2.85], "Pt": [3.32]}}], "higher_paths_tops_eV": [4.16]}, "structures": {"about": "Cartesian positions in Å, from r²SCAN+rVV10, of the guest and of 24 of the sheet's atoms about its way.", "cell": [[14.094, 0.0, 0.0], [-7.047, 12.206, 0.0], [0.0, 0.0, 16.0]], "empty": ["Pt -0.88 1.53 0.00", "S 0.88 0.51 1.25", "S -0.88 -0.51 -1.25", "Pt -2.64 4.58 0.00", "S -0.88 3.56 1.25", "S -2.64 2.54 -1.25", "Pt 0.88 -1.53 0.00", "S 2.64 -2.54 1.25", "S 0.88 -3.56 -1.25", "Pt 2.64 1.53 0.00", "S 4.40 0.51 1.25", "S 2.64 -0.51 -1.25", "Pt 0.88 4.58 0.00", "S 2.64 3.56 1.25", "S 0.88 2.54 -1.25", "S -0.88 5.59 -1.25", "Pt 4.40 -1.53 0.00", "S 4.40 2.54 -1.25", "Pt -4.40 1.53 0.00", "S -2.64 0.51 1.25", "S -4.40 -0.51 -1.25", "Pt -2.64 -1.53 0.00", "S -0.88 -2.54 1.25", "S -2.64 -3.56 -1.25"], "landing_from_above": ["Sr -0.90 -0.14 2.87", "Pt -0.83 1.54 0.01", "S 1.02 0.62 1.11", "S -0.98 -0.49 -1.10", "Pt -2.63 4.55 0.03", "S -0.80 3.55 1.20", "S -2.65 2.45 -1.11", "Pt 0.89 -1.50 0.02", "S 2.66 -2.53 1.24", "S 0.88 -3.53 -1.21", "Pt 2.73 1.58 -0.15", "S 4.42 0.52 1.18", "S 2.63 -0.53 -1.31", "Pt 0.93 4.59 -0.07", "S 2.70 3.57 1.13", "S 1.22 2.75 -1.55", "S -0.89 5.57 -1.25", "Pt 4.40 -1.53 -0.04", "S 4.45 2.60 -1.39", "Pt -4.48 1.51 0.10", "S -3.25 0.26 1.67", "S -4.41 -0.54 -1.14", "Pt -2.72 -1.55 0.17", "S -0.86 -2.56 1.35", "S -2.62 -3.50 -1.20"], "deepest_minimum": ["Sr 0.69 -1.63 2.94", "Pt -0.88 1.51 0.00", "S 0.96 0.53 1.14", "S -0.92 -0.60 -1.15", "Pt -2.64 4.58 -0.01", "S -0.88 3.56 1.23", "S -2.62 2.53 -1.24", "Pt 0.93 -1.50 -0.08", "S 2.70 -2.48 1.14", "S 0.79 -3.55 -1.15", "Pt 2.71 1.56 -0.09", "S 4.45 0.53 1.16", "S 3.00 -0.30 -1.54", "Pt 0.87 4.57 -0.02", "S 2.64 3.56 1.23", "S 0.88 2.54 -1.29", "S -0.89 5.59 -1.27", "Pt 4.47 -1.48 -0.09", "S 4.45 2.56 -1.32", "Pt -4.39 1.53 0.01", "S -2.63 0.52 1.30", "S -4.35 -0.51 -1.22", "Pt -2.70 -1.56 0.13", "S -1.42 -2.85 1.68", "S -2.67 -3.57 -1.14"], "top_of_the_path": ["Sr 0.04 1.46 1.62", "Pt -2.56 2.20 1.22", "S 2.00 -0.22 1.86", "S -0.74 -0.47 -0.93", "Pt -2.73 4.66 -0.12", "S -1.08 4.09 1.62", "S -2.65 2.58 -1.24", "Pt 1.04 -1.61 0.13", "S 2.83 -2.73 1.15", "S 0.82 -3.46 -1.37", "Pt 2.80 1.40 0.16", "S 4.67 0.43 1.20", "S 2.72 -0.54 -1.20", "Pt 0.84 4.52 0.12", "S 2.68 3.51 1.36", "S 0.92 2.40 -0.98", "S -0.84 5.53 -1.26", "Pt 4.53 -1.59 -0.09", "S 4.27 2.54 -1.32", "Pt -4.57 1.66 -0.26", "S -2.63 0.09 2.00", "S -4.24 -0.47 -1.20", "Pt -2.54 -1.47 0.19", "S -0.77 -2.64 1.33", "S -2.65 -3.42 -1.25"]}, "run_times": ["relaxation with r²SCAN+rVV10 in our DFT code (3 atoms): 8 s on 8 vCPUs (AMD EPYC).", "starting structures, relaxed by the learned potential PET-MAD-S 1.6 (48 atoms): 29 s on 4 vCPUs (AMD EPYC).", "r²SCAN+rVV10 relaxations in our DFT code, with searches for lower electronic states, 8 runs (48 to 49 atoms): 41 to 325 s each on 16 vCPUs (AMD EPYC, Intel Xeon).", "a search for resting places and paths, by the learned potential PET-MAD-S 1.6 (49 atoms): 1,124 s on 8 vCPUs (AMD EPYC).", "r²SCAN+rVV10 climbing elastic band in our DFT code, with a search for lower electronic states at its top, 3 runs (49 atoms): 1,091 to 3,286 s each on 16 vCPUs (Intel Xeon).", "single points in our DFT code, with searches for lower electronic states, by r²SCAN+rVV10, rev-vdW-DF2, RPBE, 5 runs (1 to 49 atoms): 103 to 1,574 s each on 16 vCPUs (AMD EPYC, AMD EPYC 9755, Intel Xeon).", "HSE06+rVV10 single point in our DFT code, started from r²SCAN+rVV10's, with searches for lower electronic states, 5 runs (1 to 49 atoms): 17 to 38 s each on one H100.", "single points in our DFT code, with searches for lower electronic states, by r²SCAN+rVV10 (48 atoms): 266 s on 16 vCPUs (AMD EPYC).", "r²SCAN+rVV10 relaxation of the solid metal in our DFT code (1 atoms): 65 s on 8 vCPUs (Intel Xeon)."]}